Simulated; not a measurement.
{"formula": "K3CoH6", "space_group": "Pnma", "property": "electric field gradients and quadrupole couplings", "method": {"name": "r²SCAN", "program": "dft", "known_error": "In our tests on 74 crystals, 83 quadrupole couplings of various elements lay typically 10% from the measured ones, and within 25% four times in five, though small ones can be far off."}, "notes": ["The gradients are for atoms at rest. Vzz is the tensor's principal value of largest size. A coupling is the size of eQVzz/h, for the isotope's tabulated quadrupole moment Q (Stone, IAEA, INDC(NDS)-0833, 2021). A site's number counts its element's sites in the structure's order.", "Our tests had no ²H.", "The remaining notes are on the crystal's structure and ground state.", "The gap in r²SCAN is typically 20 to 30% too narrow, by our tests."], "caution": "Some of these results are doubtful; see the notes after them.", "structure": {"cell": {"a": 10.052, "b": 5.664, "c": 10.552}, "sites": [["K", "4c", 0.0505, 0.25, 0.1244], ["K", "4c", 0.2104, 0.25, 0.7504], ["K", "4c", 0.395, 0.25, 0.0375], ["Co", "4c", 0.2217, 0.25, 0.4005], ["H", "4c", 0.1407, 0.25, 0.5236], ["H", "4c", 0.3004, 0.25, 0.2721], ["H", "8d", 0.1243, 0.06, 0.3477], ["H", "8d", 0.1851, 0.5515, 0.9561]], "relaxed_in": "r²SCAN", "starting_structure": "a guess, made by putting other elements into another crystal's structure, and relaxing or resizing it with learned potentials"}, "values": {"sites": {"K1": {"Vzz_1e21_V_per_m2": -2.86, "asymmetry": 0.95, "isotope": "39K", "quadrupole_coupling_size_MHz": 4.17, "highest_NQR_line_MHz": 2.38}, "K2": {"Vzz_1e21_V_per_m2": 4.19, "asymmetry": 0.1, "isotope": "39K", "quadrupole_coupling_size_MHz": 6.1, "highest_NQR_line_MHz": 3.06}, "K3": {"Vzz_1e21_V_per_m2": 1.58, "asymmetry": 0.31, "isotope": "39K", "quadrupole_coupling_size_MHz": 2.31, "highest_NQR_line_MHz": 1.17}, "Co": {"Vzz_1e21_V_per_m2": 1.3, "asymmetry": 0.71, "Vzz_axis": "at 84° to the line to its nearest atom, an H", "isotope": "59Co", "quadrupole_coupling_size_MHz": 13.2, "highest_NQR_line_MHz": 2.67}, "H1": {"Vzz_1e21_V_per_m2": 1.15, "asymmetry": 0.09, "isotope": "2H", "quadrupole_coupling_size_MHz": 0.079, "highest_NQR_line_MHz": 0.061}, "H2": {"Vzz_1e21_V_per_m2": 1.04, "asymmetry": 0.01, "isotope": "2H", "quadrupole_coupling_size_MHz": 0.072, "highest_NQR_line_MHz": 0.054}, "H3": {"Vzz_1e21_V_per_m2": 0.98, "asymmetry": 0.02, "isotope": "2H", "quadrupole_coupling_size_MHz": 0.068, "highest_NQR_line_MHz": 0.051}, "H4": {"Vzz_1e21_V_per_m2": 0.99, "asymmetry": 0.06, "isotope": "2H", "quadrupole_coupling_size_MHz": 0.069, "highest_NQR_line_MHz": 0.053}}}, "ground_state": {"method": "r²SCAN", "program": "dft", "energy_above_hull_meV_per_atom": 0, "magnetic_order": "none"}, "notes_on_the_results": {"notes": ["By Löwdin's projections, Co's d orbitals hold 7.94 electrons, and dxy + dx²−y² − (dxz + dyz)/2 − dz² is +0.02, with z along the axis of Vzz. These counts move charge from anions to cations, so they compare only between sites with like neighbours, and to about 0.03 electron. A positive imbalance makes Vzz more positive, but uneven p orbitals, which aren't counted, often outweigh it.", "Where the asymmetry is near 1, Vzz's sign and axis say little."]}, "run_times": {"this_property": ["r²SCAN single point with electric field gradients (40 atoms, 72 k-points): 13 s on 16 vCPUs (Intel Xeon).", "r²SCAN single point (40 atoms, 72 k-points): 19 s on 16 vCPUs (Intel Xeon).", "Together these used 8.5 vCPU-minutes."]}}